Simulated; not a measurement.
{"formula": "C28H34N4O2", "space_group": "P-1", "property": "spin–orbit splittings at the band edges", "method": {"name": "r²SCAN with spin–orbit coupling", "program": "dft", "known_error": "In our tests on 11 semiconductors with no atom heavier than tellurium, r²SCAN's split-off energies were typically 5% under the measured ones (in Carrier and Wei, arXiv:cond-mat/0403409), while its gaps are usually too narrow, and its spin splittings have had only one test against measurement (Sakano et al., arXiv:1205.3005)."}, "notes": ["The bands, and so the gap, were made self-consistent with spin–orbit coupling, with no atom moved.", "The crystal has an inversion, which with time reversal keeps every level twofold, so no band's spins are split.", "Coordinates of k are in the reciprocal axes of the conventional cell."], "caution": "The crystal's structure or ground state is in some doubt; see the notes after the results.", "structure": {"cell": {"a": 5.09, "b": 10.008, "c": 11.589, "alpha": 100.52, "beta": 94.45, "gamma": 104.02}, "sites": [["C", "2i", 0.0037, 0.3832, 0.0498], ["C", "2i", 0.0241, 0.2617, 0.1043], ["C", "2i", 0.0793, 0.0348, 0.8515], ["C", "2i", 0.1063, 0.149, 0.7975], ["C", "2i", 0.1421, 0.214, 0.4522], ["C", "2i", 0.1505, 0.3862, 0.7014], ["C", "2i", 0.2263, 0.6169, 0.0245], ["C", "2i", 0.2287, 0.5007, 0.0736], ["C", "2i", 0.2379, 0.9406, 0.8259], ["C", "2i", 0.2201, 0.5233, 0.6583], ["C", "2i", 0.2926, 0.1746, 0.7155], ["C", "2i", 0.3902, 0.2833, 0.5448], ["C", "2i", 0.4236, 0.9638, 0.7447], ["C", "2i", 0.4499, 0.0774, 0.6899], ["H", "2i", -0.0209, 0.2667, 0.4659], ["H", "2i", -0.0259, 0.2171, 0.8185], ["H", "2i", 0.0669, 0.6679, 0.3274], ["H", "2i", 0.0599, 0.1033, 0.4551], ["H", "2i", 0.0711, 0.9821, 0.0881], ["H", "2i", 0.0885, 0.5879, 0.6938], ["H", "2i", 0.1935, 0.2188, 0.3631], ["H", "2i", 0.1723, 0.4109, 0.798], ["H", "2i", 0.1848, 0.5069, 0.5621], ["H", "2i", 0.3877, 0.7881, 0.8871], ["H", "2i", 0.402, 0.7078, 0.0462], ["H", "2i", 0.4042, 0.5, 0.1321], ["H", "2i", 0.4007, 0.9091, 0.3715], ["H", "2i", 0.4319, 0.5829, 0.6888], ["H", "2i", 0.4853, 0.3893, 0.5335], ["H", "2i", 0.4492, 0.1078, 0.2746], ["H", "2i", 0.4549, 0.7746, 0.4673], ["O", "2i", 0.2488, 0.2425, 0.1336], ["N", "2i", 0.216, 0.8227, 0.8791], ["N", "2i", 0.3264, 0.294, 0.6664]], "relaxed_in": "r²SCAN+rVV10", "starting_structure": "a measured one from the Crystallography Open Database"}, "values": {"r²SCAN_gap_without_the_coupling_eV": 1.87, "r²SCAN_gap_with_the_coupling_eV": 1.87, "valence_top_at": "zone-boundary point k = (0, 0, 0.5)", "conduction_bottom_at": "near k = (−0.5, 0.42, 0.25)", "valence_spin_splitting_meV": 0, "valence_spin_splitting_coefficient_α_eV_Å": 0, "conduction_spin_splitting_meV": 0, "conduction_spin_splitting_coefficient_α_eV_Å": 0}, "ground_state": {"method": "r²SCAN+rVV10", "program": "dft", "energy_above_hull_meV_per_atom": 137, "magnetic_order": "none"}, "notes_on_the_results": {"notes": ["Without the coupling, neither edge is a threefold level that lies clear of the other bands, so no split-off energy is given.", "The remaining notes are on the crystal's structure and ground state.", "In our tests on crystals of molecules, so narrow a gap in r²SCAN+rVV10 was typically 25 to 40% narrower than HSE06's, which may itself be too narrow."]}, "run_times": {"this_property": ["r²SCAN single point, 2 runs (68 atoms): 6 s (20 k-points) and 19 s (84 k-points) on 16 vCPUs (AMD EPYC).", "r²SCAN single point with band energies, 2 runs (68 atoms, 20 k-points): 21 s (bands at 51 k-points) and 25 s (bands at 82 k-points) on 16 vCPUs.", "r²SCAN+SOC single point with band energies (68 atoms, 20 k-points, with a search for the band edges over many further k-points): 16 s on 16 vCPUs (AMD EPYC).", "Together these used 23 vCPU-minutes."]}}